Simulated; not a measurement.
{"formula": "Ca3Sn2O7", "space_group": "Cmc2_1", "property": "Pockels effect", "method": {"name": "r²SCAN perturbation theory for χ⁽²⁾, the Raman tensors, the Born charges and the vibrations at Γ, in a clamped cell at 0 K and at low optical frequency", "program": "The DFT code, with our own scripts for combining those by Veithen, Gonze and Ghosez's formula", "known_error": "In our tests on ten bulk crystals with gaps over 1.5 eV in r²SCAN, a main entry was typically 16% from the measured one and 0.6 to 1.3 times it, but three or four times off against films of AlN and GaN, and other entries were rougher."}, "notes": ["r is in Voigt's notation, with x, y and z along a, b and c. Symmetry gives the entries that aren't listed, and all change sign in the inverted crystal.", "Each largest value is over all polarisations of the light and directions of the field. The field's sense, which isn't given, is the one that makes r positive, and its parts' signs follow that.", "A field E changes the refractive index n by −n³rE/2.", "Where a cation has a lone pair, as Pb, Bi and Sn can, r²SCAN can greatly overstate the polar distortion, as it did in PbTiO₃ and Sn₂P₂S₆.", "The values leave out spin–orbit coupling.", "The remaining notes are on the crystal's structure and ground state.", "The gap in r²SCAN is typically 20 to 30% too narrow, by our tests."], "caution": "The crystal's structure or ground state is in some doubt; see the notes after the results.", "values": {"largest_r_pm_per_V": 0.93, "largest_n3r_pm_per_V": 6.75, "largest_n3r_over_the_permittivity_along_the_field_pm_per_V": 0.49, "of_the_largest_r": {"light_polarised": "along c", "field": "along c", "electrons_part_pm_per_V": 0.11, "ions_part_pm_per_V": 0.81, "clamped_permittivity_along_the_field": 13.7, "vibrations_that_give_most": [{"frequency_cm-1": 297, "part_pm_per_V": -0.6, "kinetic_energy": "74% on O and 16% on Sn"}, {"frequency_cm-1": 293, "part_pm_per_V": 0.54, "kinetic_energy": "56% on Ca and 43% on O"}, {"frequency_cm-1": 245, "part_pm_per_V": 0.37, "kinetic_energy": "56% on O and 39% on Ca"}]}, "r_pm_per_V": {"r33": -0.93, "r42": 0.3, "r13": 0.21, "r23": -0.21, "r51": 0.17}, "electrons_parts_pm_per_V": {"r33": -0.11, "r42": 0.14, "r13": 0.04, "r23": 0.14, "r51": 0.04}, "ions_parts_pm_per_V": {"r33": -0.81, "r42": 0.16, "r13": 0.18, "r23": -0.34, "r51": 0.14}, "refractive_indices_for_light_polarised": {"along a": 1.922, "along b": 1.939, "along c": 1.938}}, "structure": {"cell": {"a": 19.661, "b": 5.561, "c": 5.72}, "sites": [["Ca", "4a", 0, 0.2362, 0], ["Ca", "8b", 0.1916, 0.2416, 0.1119], ["Sn", "8b", 0.1003, 0.2512, 0.555], ["O", "4a", 0, 0.3542, 0.5934], ["O", "8b", 0.0783, 0.0521, 0.255], ["O", "8b", 0.1212, 0.4483, 0.8524], ["O", "8b", 0.2003, 0.16, 0.5185]], "relaxed_in": "r²SCAN", "starting_structure": "a calculated one from the Materials Project"}, "ground_state": {"method": "r²SCAN", "program": "dft", "energy_above_hull_meV_per_atom": 25, "magnetic_order": "none"}, "notes_on_the_results": {"notes": ["The electrons' response keeps r²SCAN's own gap, which is about 3.5 eV on its k-mesh, though a mesh can miss the band edges. The cell is clamped, as above its acoustic resonances, so the part that a piezoelectric strain adds is left out.", "The product n³r is largest for about the same light and field as r.", "The ratio of n³r to the clamped permittivity along the field is largest for about the same light and field as r.", "The remaining notes are on the crystal's structure and ground state.", "Learned potentials relaxed some other structures of this formula and put them higher, and DFT didn't calculate them, so one may still be lower."]}, "run_times": {"this_property": ["r²SCAN DFPT Raman tensors and χ⁽²⁾ with their ground state (24 atoms, 3×3×3 k-mesh, 100-point k-mesh for the density and further k-points of its own for the field's response): 3.5 min on 16 vCPUs (Intel Xeon 6975P-C).", "r²SCAN DFPT Γ-point phonons, permittivity and Born charges with their ground state (24 atoms, 36 k-points, further k-points of its own for the field's response): 83 s on 16 vCPUs (AMD EPYC).", "Together these used 77 vCPU-minutes."]}}